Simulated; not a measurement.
{"material": "amorphous Ga₂Sr₂O₅ on Si", "family": "amorphous insulators on silicon, germanium and other cubic channels", "design": {"channel": "Si", "host": "Ga", "guest": "Sr", "share": 0.5, "nitrogen": 0}, "what": "one cell of amorphous Ga₂Sr₂O₅", "formula": "Ga24Sr24O60", "method": "Quenched from the melt with the learned potential PET-MAD, which also gave the vibrations, and relaxed with its cell in r²SCAN (our DFT code). The gap with vibrations is from one snapshot, so its difference from the gap at rest is noisy. A gap is at Γ. It passes over one filled level for every 20 anions, and up to as many empty ones that are spread over fewer than ten atoms. The optical permittivity is from r²SCAN in VASP.", "check_against_measurements": {"summary": "This method failed its check, against internal photoemission from one group on 12 channels and photoemission from seven groups on silicon. Between channels, a change in the insulator's conduction edge over the channel's valence edge was 0.68 eV off (root mean square), where 0.5 was allowed and predicting no change gives 0.70. A change of insulator was 0.69 eV off for electrons, against 0.64, and 0.87 for holes, against 0.92. Without silica, both were about twice as far off as predicting no change. Against internal photoemission, the conduction edges of insulators other than silica lay 0.5 eV too low on silicon, on average, and 0.5 eV too high on germanium. Barriers for holes were 0.7 eV too high on average, and Al₂O₃'s and HfO₂'s on silicon 0.9 to 2.3 eV too high. Nine of the alloy channels weren't compared, SiGe among them. The channel's gap, which the barrier for electrons subtracts, is unchecked, as are the density, the permittivity and the bonds.", "properties": {}}, "caveats": ["By our own rule, a cell is partly crystallised if its cations' strongest Bragg peak is over half a perfect crystal's. Glassy ones have 0.15 to 0.4 of it, and some lie between.", "The hybrid's gaps of these glasses can miss those of real films by about 2 eV either way. Silica's is 9.9 eV against a measured 8.9 (Afanas'ev and Stesmans, 2000)."], "quench_ps": 13.8, "partly_crystallised": false, "density_g_cm3": 4.54, "optical_permittivity_zz": 3.137, "gap_ev": {"r2scan": 2.838, "hse06": 3.873, "dielectric_dependent_pbe0": 5.244, "dielectric_dependent_pbe0_with_vibrations": 5.315}, "cations": {"Ga": {"anions_around": 4.042, "median_bond_angstrom": 1.861}, "Sr": {"anions_around": 5.833, "median_bond_angstrom": 2.542}}, "largest_force_left_ev_angstrom": 0.056, "structure_from_learned_potential": {"lattice_angstrom": [[11.995, 0.0, 0.0], [0.0, 11.995, 0.0], [0.0, 0.0, 11.995]], "sites_fractional": [["O", 0.0928, 0.5275, 0.5789], ["O", 0.1593, 0.2157, 0.2687], ["Ga", 0.5397, 0.0924, 0.2844], ["O", 0.0534, 0.5904, 0.173], ["O", 0.7832, 0.898, 0.0365], ["Sr", 0.3796, 0.2214, 0.9016], ["O", 0.1863, 0.5065, 0.8927], ["Sr", 0.8151, 0.7634, 0.4783], ["O", 0.2549, 0.6734, 0.3286], ["Ga", 0.7582, 0.0806, 0.4464], ["O", 0.7049, 0.0065, 0.7412], ["Sr", 0.9559, 0.4822, 0.9768], ["O", 0.4781, 0.6787, 0.2279], ["Sr", 0.1551, 0.9444, 0.0474], ["O", 0.1051, 0.2867, 0.5499], ["Sr", 0.0966, 0.1195, 0.827], ["O", 0.307, 0.551, 0.7023], ["Sr", 0.9104, 0.756, 0.1113], ["Sr", 0.0832, 0.6659, 0.4337], ["O", 0.3662, 0.8558, 0.0968], ["O", 0.9174, 0.6181, 0.8106], ["O", 0.582, 0.7227, 0.0497], ["Sr", 0.2297, 0.4535, 0.0902], ["Ga", 0.8972, 0.0016, 0.0167], ["Sr", 0.6435, 0.5578, 0.2036], ["Ga", 0.0421, 0.4126, 0.4895], ["O", 0.0618, 0.0204, 0.6487], ["Sr", 0.6427, 0.0072, 0.9426], ["Sr", 0.6535, 0.8526, 0.1995], ["O", 0.9086, 0.0879, 0.4404], ["Ga", 0.5747, 0.8815, 0.4663], ["Ga", 0.437, 0.4617, 0.6784], ["Sr", 0.778, 0.2541, 0.1493], ["Ga", 0.3867, 0.592, 0.3126], ["Ga", 0.5733, 0.704, 0.8978], ["O", 0.5049, 0.9529, 0.3502], ["O", 0.9029, 0.3706, 0.2567], ["O", 0.2813, 0.6435, 0.0927], ["O", 0.0683, 0.3495, 0.0922], ["Ga", 0.6422, 0.1425, 0.6983], ["O", 0.1068, 0.4306, 0.3502], ["O", 0.7061, 0.1793, 0.5627], ["Sr", 0.9795, 0.9484, 0.3084], ["Ga", 0.0523, 0.3275, 0.2403], ["O", 0.8117, 0.1263, 0.9792], ["O", 0.6122, 0.7328, 0.4398], ["O", 0.3071, 0.0507, 0.1815], ["Ga", 0.5886, 0.5911, 0.502], ["Ga", 0.4604, 0.3334, 0.1854], ["O", 0.6876, 0.2435, 0.8051], ["Ga", 0.1221, 0.8882, 0.5926], ["O", 0.555, 0.839, 0.8281], ["O", 0.4247, 0.3429, 0.5842], ["Ga", 0.3705, 0.1989, 0.6288], ["O", 0.988, 0.0257, 0.134], ["O", 0.539, 0.5692, 0.647], ["O", 0.265, 0.2066, 0.7411], ["O", 0.2029, 0.1368, 0.9916], ["Sr", 0.6271, 0.4214, 0.9104], ["Ga", 0.8278, 0.2449, 0.8801], ["O", 0.1561, 0.9023, 0.4421], ["Sr", 0.5883, 0.3016, 0.4551], ["O", 0.5562, 0.0374, 0.1403], ["O", 0.3482, 0.2836, 0.0933], ["Sr", 0.0962, 0.6574, 0.7322], ["O", 0.4365, 0.5682, 0.4539], ["Ga", 0.6369, 0.872, 0.7012], ["Ga", 0.7837, 0.6357, 0.7395], ["O", 0.7573, 0.7826, 0.6896], ["Sr", 0.2911, 0.331, 0.4052], ["Sr", 0.1366, 0.1091, 0.4667], ["O", 0.4301, 0.4197, 0.8321], ["O", 0.8037, 0.3607, 0.9754], ["Ga", 0.1749, 0.6855, 0.1912], ["O", 0.6815, 0.1422, 0.3267], ["Ga", 0.3305, 0.5452, 0.8589], ["Ga", 0.4218, 0.7127, 0.0813], ["O", 0.8995, 0.5861, 0.3839], ["Ga", 0.8104, 0.498, 0.4762], ["O", 0.8345, 0.8181, 0.2814], ["Ga", 0.2327, 0.1803, 0.1345], ["O", 0.8922, 0.3795, 0.5117], ["O", 0.5112, 0.8741, 0.6067], ["O", 0.0046, 0.784, 0.5931], ["O", 0.956, 0.2577, 0.7982], ["Sr", 0.3075, 0.8865, 0.3057], ["O", 0.471, 0.2309, 0.3019], ["O", 0.6753, 0.6046, 0.8465], ["Sr", 0.381, 0.7047, 0.5974], ["O", 0.9984, 0.9521, 0.9073], ["O", 0.4236, 0.6508, 0.9194], ["O", 0.5911, 0.3761, 0.1217], ["O", 0.4344, 0.0341, 0.9358], ["Sr", 0.1604, 0.383, 0.7186], ["O", 0.7122, 0.942, 0.4907], ["O", 0.6671, 0.4857, 0.4123], ["Ga", 0.4151, 0.0, 0.0813], ["O", 0.8291, 0.5725, 0.134], ["O", 0.1109, 0.8215, 0.1983], ["Ga", 0.9261, 0.5243, 0.2427], ["O", 0.2347, 0.8248, 0.6799], ["O", 0.3774, 0.4483, 0.2536], ["O", 0.761, 0.5866, 0.5901], ["Sr", 0.9129, 0.2099, 0.6054], ["O", 0.4887, 0.1308, 0.7062], ["Sr", 0.3882, 0.9516, 0.758], ["Sr", 0.9049, 0.9094, 0.7353], ["O", 0.3275, 0.1464, 0.4964]]}, "structure_after_r2scan": {"lattice_angstrom": [[11.657, -0.102, 0.213], [-0.102, 12.058, 0.256], [0.213, 0.256, 12.334]], "sites_fractional": [["O", 0.0851, 0.5358, 0.5566], ["O", 0.1223, 0.1729, 0.2747], ["Ga", 0.5378, 0.1074, 0.3019], ["O", 0.0752, 0.575, 0.1544], ["O", 0.7667, 0.8954, 0.0569], ["Sr", 0.3739, 0.2137, 0.903], ["O", 0.1754, 0.5148, 0.8845], ["Sr", 0.8094, 0.7817, 0.4896], ["O", 0.262, 0.6704, 0.3167], ["Ga", 0.7548, 0.0829, 0.463], ["O", 0.7101, 0.0096, 0.7501], ["Sr", 0.9533, 0.5051, 0.9687], ["O", 0.5037, 0.6757, 0.2357], ["Sr", 0.1512, 0.9441, 0.0488], ["O", 0.1013, 0.2944, 0.5529], ["Sr", 0.0935, 0.1148, 0.8247], ["O", 0.3003, 0.5195, 0.6802], ["Sr", 0.9085, 0.7765, 0.1491], ["Sr", 0.0832, 0.6924, 0.4275], ["O", 0.4456, 0.8656, 0.132], ["O", 0.9101, 0.6094, 0.8005], ["O", 0.5406, 0.6419, 0.0165], ["Sr", 0.2466, 0.4638, 0.0763], ["Ga", 0.8869, 0.9948, 0.0152], ["Sr", 0.6474, 0.5437, 0.1808], ["Ga", 0.0446, 0.4165, 0.4787], ["O", 0.0738, 0.0144, 0.6568], ["Sr", 0.635, 0.998, 0.9479], ["Sr", 0.642, 0.8713, 0.2296], ["O", 0.9092, 0.0903, 0.4609], ["Ga", 0.5573, 0.8925, 0.4875], ["Ga", 0.4463, 0.4497, 0.6775], ["Sr", 0.7739, 0.2455, 0.1412], ["Ga", 0.3934, 0.5865, 0.3076], ["Ga", 0.5493, 0.6859, 0.871], ["O", 0.498, 0.9665, 0.3685], ["O", 0.9107, 0.3699, 0.2333], ["O", 0.292, 0.6735, 0.0799], ["O", 0.1151, 0.3181, 0.1089], ["Ga", 0.6371, 0.142, 0.7089], ["O", 0.1204, 0.4103, 0.3452], ["O", 0.6992, 0.1811, 0.5719], ["Sr", 0.9915, 0.9828, 0.3124], ["Ga", 0.0576, 0.3119, 0.2496], ["O", 0.8094, 0.1236, 0.977], ["O", 0.5827, 0.745, 0.4533], ["O", 0.2858, 0.042, 0.1752], ["Ga", 0.5774, 0.5917, 0.4833], ["Ga", 0.4585, 0.3256, 0.1843], ["O", 0.6849, 0.244, 0.808], ["Ga", 0.1254, 0.8876, 0.5921], ["O", 0.5671, 0.8376, 0.8448], ["O", 0.4553, 0.3297, 0.5945], ["Ga", 0.3761, 0.1941, 0.6395], ["O", 0.9782, 0.0055, 0.1287], ["O", 0.5457, 0.5601, 0.6283], ["O", 0.2622, 0.219, 0.7436], ["O", 0.1931, 0.1325, 0.9877], ["Sr", 0.6238, 0.4179, 0.9156], ["Ga", 0.8275, 0.2458, 0.8787], ["O", 0.1583, 0.9082, 0.444], ["Sr", 0.6119, 0.3133, 0.4529], ["O", 0.5544, 0.0711, 0.157], ["O", 0.3505, 0.2725, 0.0952], ["Sr", 0.0883, 0.6488, 0.7118], ["O", 0.429, 0.5434, 0.4448], ["Ga", 0.6377, 0.8786, 0.7097], ["Ga", 0.7789, 0.6321, 0.7255], ["O", 0.754, 0.7834, 0.6897], ["Sr", 0.312, 0.35, 0.4249], ["Sr", 0.1405, 0.1166, 0.4806], ["O", 0.429, 0.427, 0.8334], ["O", 0.8122, 0.3604, 0.9703], ["Ga", 0.1805, 0.6838, 0.1869], ["O", 0.6861, 0.1455, 0.3415], ["Ga", 0.3201, 0.5457, 0.8293], ["Ga", 0.4403, 0.7184, 0.1019], ["O", 0.9171, 0.5936, 0.3595], ["Ga", 0.8204, 0.5164, 0.4618], ["O", 0.8306, 0.8486, 0.3058], ["Ga", 0.2068, 0.185, 0.1277], ["O", 0.8853, 0.3841, 0.489], ["O", 0.5029, 0.8739, 0.6295], ["O", 0.9993, 0.7888, 0.5913], ["O", 0.9573, 0.2577, 0.7909], ["Sr", 0.3071, 0.8884, 0.3083], ["O", 0.4718, 0.2453, 0.3158], ["O", 0.6612, 0.5932, 0.8242], ["Sr", 0.3863, 0.6962, 0.6064], ["O", 0.9914, 0.9456, 0.9098], ["O", 0.3995, 0.6787, 0.8187], ["O", 0.5982, 0.3614, 0.1195], ["O", 0.4245, 0.0246, 0.9508], ["Sr", 0.1415, 0.3784, 0.7186], ["O", 0.6985, 0.9484, 0.515], ["O", 0.6752, 0.5072, 0.3983], ["Ga", 0.4189, 0.0154, 0.0978], ["O", 0.8411, 0.5837, 0.1286], ["O", 0.1118, 0.815, 0.2112], ["Ga", 0.9386, 0.522, 0.2288], ["O", 0.2319, 0.812, 0.6731], ["O", 0.3841, 0.4543, 0.235], ["O", 0.7833, 0.5964, 0.5785], ["Sr", 0.9032, 0.2241, 0.6067], ["O", 0.481, 0.1156, 0.7245], ["Sr", 0.3796, 0.9158, 0.786], ["Sr", 0.9072, 0.9049, 0.7403], ["O", 0.3329, 0.1583, 0.5079]]}, "run_times": ["r²SCAN and HSE06 on the channel's crystal in our DFT code (8 atoms): 26 s on 16 vCPUs (Intel Xeon).", "melt, quench and vibrations of the glass with PET-MAD, 6 runs (108 atoms): 1,003 to 1,596 s each on 4 vCPUs (AMD EPYC, Intel Xeon).", "r²SCAN relaxation of the glass in our DFT code, 6 runs (108 atoms): 214 to 1,415 s each on 16 vCPUs (Intel Xeon).", "levels of the glass in our DFT code, once with HSE06 and twice with dielectric-dependent PBE0, 6 runs (108 atoms): 373 to 773 s each on 16 vCPUs (AMD EPYC, Intel Xeon).", "melt and quench of the insulator on the channel with PET-MAD, 10 runs (230 atoms): 695 to 1,423 s each on 16 vCPUs (AMD EPYC, Intel Xeon).", "r²SCAN relaxation of the stack in our DFT code, 10 runs (230 atoms): 183 to 708 s each on 16 vCPUs (AMD EPYC, Intel Xeon)."]}